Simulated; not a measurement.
{"formula": "Cs2UCl4F2", "space_group": "P-1", "property": "magnetic ordering temperature, exchange couplings and magnons", "method": {"name": "r²SCAN+U (U = 1 eV on uranium) fit to collinear orders' energies, with a classical Monte Carlo", "program": "The DFT code and UppASD 6.0.2", "known_error": "Our tests had too few crystals with such spins to give its error."}, "notes": ["These values belong to the calculated collinear order, which may well not be the real one, and another order would have others.", "The couplings are from the energies of collinear orders, with the relaxed crystal held. 18 runs were made, in cells of up to 36 atoms. The k-meshes have 12 to 24 points.", "The remaining notes are on the crystal's structure and ground state.", "The ground state's moments on uranium are the spins alone, without the orbital moments that spin–orbit coupling brings. The real moments on uranium, and their order, may be quite different, or they may vanish.", "An order of f orbitals can distort a crystal far more here than it really does.", "In our tests on UO₂, CeO₂ and CeF₃, the gap in r²SCAN+U was about 1 to 3 eV too narrow (against the measured gaps in Chen and Kaltsoyannis, J. Phys. Chem. C 126, 11426, 2022; Lukens et al., Chemical Science, 2023; and Itoh et al., Journal of Luminescence, 2009).", "With spin–orbit coupling a gap in r²SCAN+U is usually too narrow, so it needn't be nearer the real one than the gap without.", "r²SCAN+U can choose the wrong magnetic order, or give one to a crystal that really has none."], "caution": "The crystal's structure or ground state is in some doubt; see the notes after the results.", "values": {"curie_temperature_K": null}, "structure": {"cell": {"a": 5.884, "b": 7.204, "c": 7.21, "alpha": 65.5, "beta": 82.41, "gamma": 81.15}, "sites": [["Cs", "2i", 0.321, 0.345, 0.3242], ["U", "1a", 0, 0, 0], ["Cl", "2i", 0.1982, 0.8562, 0.3562], ["Cl", "2i", 0.2111, 0.3453, 0.8438], ["F", "2i", 0.2676, 0.8376, 0.8892]], "relaxed_in": "r²SCAN+U (U = 1 eV on uranium)", "starting_structure": "a calculated one, made by putting other elements into a structure from the Materials Project or the Crystallography Open Database and relaxing it with the learned potential PET-OMat"}, "ground_state": {"method": "r²SCAN+U", "program": "dft", "energy_above_hull_meV_per_atom": 10, "magnetic_order": "ferromagnetic", "kind_of_order_is_decided_in_this_method": false}, "notes_on_the_results": {"notes": ["Because of the f moments of U, none of the figures below is given as a value.", "They are fitted to E = −Σ J e·e over pairs of unit vectors, so a positive J favours parallel spins. There are 6 couplings, out to 8.7 Å, which take in those of longer bonds. Of the couplings, 2 are too small to tell from none, and taken as none. The fit misses the energies by 0.00 meV per spin, where those energies span 0.02 meV per spin. The spins are U 2.0 μB, by the orders' net moments. Spin–orbit coupling is left out, and the functional describes the f moments of U badly, so what follows may be far from the truth.", "No coupling reaches 0.01 meV, so its spins are as good as free, and there are no values.", "The remaining notes are on the crystal's structure and ground state.", "The crystal's relaxation began in space group C2/m with 9 atoms in the primitive cell, and didn't keep that symmetry.", "The magnetic order is undecided, since the lowest states are too close to rank with confidence."]}, "run_times": {"this_property": ["r²SCAN+U single point, 18 runs (spin-polarised): from 14 s (18 atoms, 18 k-points) to 2.5 min (36 atoms, 12 k-points) on 16 vCPUs, summing to 13 min."]}}